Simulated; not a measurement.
{"formula": "PtSe2Cl2", "space_group": "C2/m", "property": "Bader charges", "method": {"name": "r²SCAN+rVV10, with Bader's analysis of the density", "program": "our DFT code", "known_error": "In our tests on over 100 crystals, our DFT code's and VASP's mean charges of an element differed by 0.01 e in the median, and by about 0.3 e at most, in perchlorates, where our DFT code's match a calculation with all the electrons."}, "notes": ["A Bader charge is not an oxidation state: in a salt it's usually smaller, and in an alloy it also counts how the atoms share the space.", "Our own script averages the atoms' charges, and gives any maximum of the density on a bond between two like atoms of a non-metal or metalloid to those atoms.", "The values leave out spin–orbit coupling.", "The remaining notes are on the crystal's structure and ground state.", "In our tests on compounds of Rh, Ir, Pd, Pt or Au with oxygen or a halogen, the gap in r²SCAN+rVV10 was typically 30 to 50% narrower than HSE06's, which may itself be too wide."], "structure": {"cell": {"a": 13.254, "b": 3.736, "c": 4.639, "beta": 98.43}, "sites": [["Pt", "2a", 0, 0, 0], ["Se", "4i", 0.4365, 0, 0.2892], ["Cl", "4i", 0.1655, 0, 0.253]], "relaxed_in": "r²SCAN+rVV10", "starting_structure": "a calculated one from the Alexandria database"}, "values": {"mean_charges_e": {"Pt": 0.46, "Se": 0.18, "Cl": -0.41}, "mean_basin_volumes_Å3": {"Pt": 16.6, "Se": 21.6, "Cl": 26.9}}, "ground_state": {"method": "r²SCAN+rVV10", "program": "our DFT code", "energy_above_hull_meV_per_atom": 0, "magnetic_order": "none"}, "run_times": {"this_property": ["Our DFT code, r²SCAN+rVV10 single point with Bader charges (5 atoms, 360 k-points): 24 s on 4 vCPUs (Intel Xeon)."]}}